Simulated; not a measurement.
{"formula": "CeRhAs", "space_group": "Pnma", "property": "band gap", "method": {"name": "HSE06, without phonons or spin–orbit coupling", "program": "dft", "known_error": "In our tests HSE06 closed several narrow gaps, of up to 0.3 eV, and an optical one of 0.75 eV. A zero can also be false where the real crystal has a lower symmetry."}, "notes": ["The run keeps the crystal's symmetry, so it could miss a gap that needs orbitals or charges to order.", "An atomic sphere holds only a third to three quarters of a 4d or 5d ion's spin.", "The remaining notes are on the crystal's structure and ground state.", "r²SCAN leaves the 4f electron of trivalent Ce at the Fermi level, which can make an insulator a metal. A partly filled 4f shell has several states in r²SCAN, and a calculation can end in one that is up to 0.1 eV per atom above the lowest.", "r²SCAN can choose the wrong magnetic order, or give one to a crystal that really has none."], "values": {"band_gap_eV": 0.0, "sizes_of_the_largest_moments_within_atomic_spheres_μB": {"Ce": 0.92, "Rh": 0.11}}, "structure": {"cell": {"a": 7.688, "b": 4.431, "c": 7.137}, "sites": [["Ce", "4c", -0.0091, 0.25, 0.2314], ["Rh", "4c", 0.2551, 0.25, 0.557], ["As", "4c", 0.2792, 0.25, 0.9053]], "relaxed_in": "r²SCAN", "starting_structure": "a measured one from the Crystallography Open Database"}, "ground_state": {"method": "r²SCAN", "program": "dft", "energy_above_hull_meV_per_atom": 0, "band_gap_eV": 0.12, "magnetic_order": "antiferromagnetic"}, "notes_on_the_results": {"notes": ["The valence and conduction bands overlap, by at least 0.52 eV."]}, "run_times": {"this_property": ["HSE06 single point with band energies, 2 runs (24 atoms, 20 k-points, bands at 9 k-points, spin-polarised): 33 to 64 min each on 32 vCPUs (AMD EPYC).", "PBEsol+U single point, with its SCF unconverged (24 atoms, 6 k-points, spin-polarised): 2.7 min on 4 vCPUs (AMD EPYC).", "PBEsol+U single point, 2 runs (24 atoms, 6 k-points, spin-polarised): 2.6 to 9.3 min each on 4 vCPUs (AMD EPYC).", "PBEsol+U search for the lowest filling of the orbitals (24 atoms, 6 k-points, spin-polarised, light settings): 3.3 min on 4 vCPUs (AMD EPYC).", "Together these used 53 vCPU-hours."]}}